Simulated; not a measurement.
{"formula": "SrZnP14", "space_group": "Pnma", "property": "relaxed structure and formation energy", "method": {"name": "r²SCAN", "program": "dft", "known_error": "On compounds other than oxides and halides in our tests, it missed measured formation enthalpies by 0.06 eV per atom and volumes by 1.6% on average. Its competing phases and elements may have used any of our builds. Put on one zero, their energies agreed within 0.13 meV per atom in nine of ten, but about one magnetic run in fifty ended in another state."}, "notes": ["A learned potential took the relaxation's first steps, and DFT finished it. No distortion of lower symmetry was looked for, except any that an order of spins or orbitals brings, so the crystal may be unstable against one.", "The hull is built from a list of measured and predicted phases of these elements, in the same method. Most of those were relaxed by a learned potential and then loosely by DFT, which in a few left the potential's cell as it was.", "A label such as P1 counts that element's sites, in the structure's order.", "The formation energy is relative to fcc Sr (ferromagnetic in r²SCAN, unlike the real metal; the moments lower that metal by about 8 meV per Sr atom), hcp Zn and black P (measured enthalpies usually start from red P or else from white P, which lies higher).", "Our list of phases has no other structure of this formula, so none was compared.", "The gap in r²SCAN is typically 20 to 30% too narrow, by our tests."], "caution": "Some of these results are doubtful; see the notes after them.", "values": {"formation_energy_eV_per_atom": -0.285, "energy_above_hull_meV_per_atom": 0, "cohesive_energy_eV_per_atom": 3.45, "band_gap_eV": 1.35, "density_g_per_cm3": 2.92, "volume_Å3_per_atom": 20.87, "magnetic_order": "none", "dimensions_of_bonding": 3, "is_polar": false, "nearest_neighbours_Å": {"P–P": 2.19, "Zn–P": 2.4, "Sr–P": 3.05}, "neighbours": {"Sr": "12 P at 3.05 to 3.94 Å [8 more P at 4.35 to 4.44 Å]", "Zn": "4 P (1 at 2.40, 2 at 2.41 and 1 at 2.44 Å) [ZnP₄, with angles of 101, 102, 105 and 122°]", "P1": "3 P (2 at 2.21 and 1 at 2.23 Å)", "P2, P4 and P8": "2 P at 2.19 to 2.21 Å, 1 Zn at 2.40 to 2.44 Å and 1 Sr at 3.05 to 3.19 Å", "P3, P5 and P9": "3 P at 2.19 to 2.23 Å and 1 Sr at 3.28 to 3.49 Å", "P6": "3 P (1 at 2.20, 1 at 2.22 and 1 at 2.30 Å) and 1 Sr at 3.84 Å", "P7": "3 P (1 at 2.21, 1 at 2.22 and 1 at 2.30 Å)"}, "lowest_mixture_of_other_formulas": [{"formula": "SrP7", "space_group": "P2_1/c", "share_of_atoms": 0.5, "formation_energy_eV_per_atom": -0.425, "structure_is_by_analogy": true}, {"formula": "P", "space_group": "P2/c", "share_of_atoms": 0.312, "formation_energy_eV_per_atom": -0.02, "lies_below_the_elements_reference": true}, {"formula": "ZnP2", "space_group": "P4_32_12", "share_of_atoms": 0.188, "formation_energy_eV_per_atom": -0.331, "structure_is_from": "the Materials Project"}], "energy_above_that_mixture_meV_per_atom": -4}, "structure": {"cell": {"a": 12.777, "b": 9.857, "c": 10.606}, "sites": [["Sr", "4c", 0.1969, 0.25, 0.0557], ["Zn", "4c", 0.3223, 0.25, 0.4951], ["P", "4c", 0.0602, 0.25, 0.7226], ["P", "4c", 0.1798, 0.25, 0.3478], ["P", "4c", 0.4177, 0.25, 0.8988], ["P", "4c", 0.4712, 0.25, 0.3506], ["P", "8d", 0.0283, 0.0783, 0.851], ["P", "8d", 0.0652, 0.5865, 0.7157], ["P", "8d", 0.0792, 0.0819, 0.4142], ["P", "8d", 0.1415, 0.5563, 0.1266], ["P", "8d", 0.1765, 0.5796, 0.3273]], "relaxed_in": "r²SCAN", "before_relaxation": {"source": "a guess, made by putting other elements into another crystal's structure, and relaxing or resizing it with learned potentials", "space_group": "Pnma", "cell": {"a": 12.94, "b": 9.847, "c": 10.736}, "sites": [["Sr", "4c", 0.1943, 0.25, 0.0489], ["Zn", "4c", 0.3241, 0.25, 0.489], ["P", "4c", 0.0525, 0.25, 0.7247], ["P", "4c", 0.1854, 0.25, 0.3414], ["P", "4c", 0.4089, 0.25, 0.8913], ["P", "4c", 0.4735, 0.25, 0.3502], ["P", "8d", 0.0231, 0.0781, 0.8521], ["P", "8d", 0.0574, 0.5853, 0.7173], ["P", "8d", 0.0874, 0.0811, 0.4065], ["P", "8d", 0.144, 0.5572, 0.1198], ["P", "8d", 0.1823, 0.5792, 0.317]]}}, "notes_on_the_results": {"notes": ["Through its 12 P, Sr shares corners with 4 Zn. Through its 4 P, Zn shares corners with 4 Sr.", "The relaxed crystal is itself among the listed phases, one built by analogy with a form of ZnPbP₁₄.", "No moments survive from a start with parallel spins.", "Whether the band gap is direct is left open, since the calculated cell is nearly 3 copies of a smaller one, whose bands it folds together."]}, "run_times": {"relaxation_and_ground_state": ["The learned potential PET-MAD, first guess at the structure, which DFT may not use (64 atoms): 17 s on 4 vCPUs (Intel Xeon).", "r²SCAN single point, 2 runs (64 atoms): 17 s (8 k-points, spin-polarised) and 22 s (36 k-points) on 16 vCPUs (Intel Xeon).", "r²SCAN relaxation (64 atoms, 8 k-points, 8 steps): 30 s on 16 vCPUs (Intel Xeon).", "r²SCAN single point with band energies, 4 runs (64 atoms, 8 k-points): from 13 s (bands at 10 k-points) to 44 s (bands at 47 k-points) on 16 vCPUs (AMD EPYC), summing to 87 s.", "Together these used 43 vCPU-minutes."]}}